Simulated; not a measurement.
{"material": "amorphous SiO₂/largely crystalline HfO₂ with an oxide layer of 50% Ca and 50% Zr", "family": "dipole layers between amorphous silica and largely crystalline hafnia", "design": {"dopant": "Zr", "codopant": "Ca", "share": 50}, "added_cations_1e14_per_cm2": {"Ca": 3.63, "Zr": 3.63}, "method": "Learned potentials made this structure. NEP89 quenched the two films, and PET-MAD relaxed them, and then, with every mass set to 25 u, melted the middle of the stack at 5000 K, held it at 3200 K for 4.5 ps, cooled it to 1400 K in 9 ps and then to 100 K, and relaxed it. r²SCAN at 500 eV (PAW, Γ point, dipole correction) then relaxed it for up to 12 steps, towards 0.12 eV/Å. Atoms tagged 0 stayed where the potentials put them, and those tagged 2 moved as one body. The undoped stacks' and crystalline oxides' values were calculated beforehand in the DFT code, with the same PAW files. A threshold shift is the vacuum step of a blank, which is the same stack with a layer of HfO₂, less this stack's.", "check_against_measurements": "This method missed its check: for six elements, differences between mean shifts were 0.32 V off, where 0.25 was allowed and predicting no change gives 0.44. That supports a large change's direction, and not its size. The other quantities are unchecked. No measured shift was compared for Ca. No measured shift was compared for Zr.", "limits": "There is no silicon channel, gate metal or fixed charge, and the layer was put at the interface by hand. The potentials have no explicit long-range electrostatics. PET-MAD's energies favour large dipoles more than r²SCAN's do, so it probably exaggerates differences between layers. The slab's free faces can set its gap. The melt's height is fixed by an assumed volume for each oxide, which the added thickness mostly repeats.", "note": "This is one small glass. Its step scatters from glass to glass by 0.6 to 1.2 V, depending on the layer, so only the mean of many is a prediction. A state's shares are as the DFT code divides it among the atoms, and another division would give other shares.", "zero_of_the_shifts": "The blank only adds HfO₂ to HfO₂, which should shift nothing, yet its vacuum step lies 0.26 ± 0.05 V from that of the stack with no layer, for an unknown cause. So the zero of these shifts is unsure by about that much, and those from the blank were mostly more negative than the measured ones.", "threshold_shift_of_all_cells_V": {"mean": -0.482, "standard_error": 0.075, "cells": 127, "mean_from_the_stack_with_no_layer": -0.213}, "r2SCAN": {"vacuum_step_hafnia_less_silica_eV": -2.06, "slab_gap_eV": 3.475, "highest_filled_state_shares": {"Si": 0.03, "O": 0.95, "Hf": 0.0, "Zr": 0.01, "Ca": 0.01}, "lowest_empty_state_shares": {"Si": 0.0, "O": 0.39, "Hf": 0.61, "Zr": 0.0, "Ca": 0.0}, "threshold_shift_V": 0.194, "largest_force_left_eV_per_angstrom": 0.041, "dopants": {"Ca": {"effective_coordination_number": 4.97, "oxygen_bond_angstrom": 2.366, "share_of_its_oxygens_on_Si": 0.61, "share_of_its_oxygens_on_Hf": 0.44}, "Zr": {"effective_coordination_number": 5.11, "oxygen_bond_angstrom": 2.064, "share_of_its_oxygens_on_Si": 0.35, "share_of_its_oxygens_on_Hf": 0.59}}, "Si_O_Si_bridges": 43, "oxygens_on_one_Si": 11, "O_O_bonds": 0}, "structure_from_the_learned_potentials": {"cell_angstrom": [10.5, 10.5, 29.0], "elements": "Si O O O O Si O Si O O O O O O O O Si O O O O Si Si O Si Si Si Si O O O O O O O O O Si O O O Si Si O O O Si O Si Si Si Si O O Si O O O O O O O Si Si O O Si Si O Si O O O O O O O Hf O O O O O O Hf Hf Hf Hf Hf Hf Hf O O Hf Hf Hf Hf Hf Hf Hf Hf Hf Hf O O O O O Hf O O O Hf O O Hf O O O O O O O O O O O O O Hf O O Hf O O O O O Hf O O O O O O Zr Ca O Zr Zr Zr O O Ca O Ca O O O O O O O Ca", "tags": "00000110011001011111111110001000100000011011111001110100100101001111111022111212111212111222212111111221221221112122111222122212221122221112211211111111111111111111", "positions_angstrom": [[9.438, 1.567, 7.485], [3.667, 6.087, 7.644], [10.252, 8.343, 5.864], [7.912, 2.169, 7.638], [0.241, 3.894, 8.766], [0.478, 6.966, 11.847], [5.773, 2.302, 13.979], [0.986, 3.529, 7.392], [6.335, 0.138, 7.399], [7.144, 5.452, 11.127], [3.646, 8.741, 14.026], [3.45, 8.221, 9.168], [4.907, 9.695, 5.507], [1.522, 1.888, 10.991], [9.073, 8.654, 8.364], [3.213, 2.362, 13.102], [6.796, 9.999, 15.808], [6.35, 0.854, 11.771], [0.916, 5.862, 10.682], [6.76, 10.328, 14.16], [1.676, 8.115, 12.115], [6.464, 6.87, 10.824], [6.79, 1.221, 13.298], [9.247, 6.631, 12.324], [10.272, 5.019, 9.874], [6.342, 1.71, 7.754], [2.511, 9.424, 8.577], [1.383, 8.343, 6.068], [2.156, 0.031, 12.838], [2.467, 2.821, 7.515], [5.47, 8.047, 7.448], [5.261, 2.635, 6.938], [7.92, 4.652, 13.508], [9.355, 0.16, 6.704], [1.267, 4.969, 6.718], [10.402, 2.577, 6.629], [9.43, 6.233, 9.104], [3.481, 10.419, 5.919], [10.253, 1.352, 8.879], [1.612, 10.205, 9.68], [5.362, 6.586, 9.67], [2.72, 5.62, 6.398], [4.611, 3.203, 13.194], [9.388, 4.303, 11.058], [5.895, 1.881, 9.336], [6.122, 7.63, 12.194], [2.679, 1.303, 11.982], [7.583, 8.795, 6.119], [6.082, 9.27, 6.584], [5.345, 1.764, 10.837], [2.202, 8.971, 13.367], [9.129, 7.709, 9.627], [2.229, 6.995, 5.634], [9.944, 0.532, 11.39], [9.071, 9.065, 6.775], [2.196, 9.582, 5.349], [0.309, 2.035, 13.631], [1.453, 8.596, 7.674], [3.56, 4.339, 5.731], [7.614, 7.904, 10.223], [3.37, 10.364, 7.56], [10.15, 8.18, 10.784], [4.518, 7.212, 8.456], [3.714, 2.834, 6.418], [8.301, 1.728, 13.14], [2.313, 6.296, 16.07], [9.76, 1.016, 12.968], [8.43, 5.173, 12.111], [3.922, 0.989, 10.96], [0.549, 0.845, 10.195], [5.16, 3.204, 11.635], [3.457, 1.497, 5.488], [0.3, 9.696, 21.624], [3.804, 1.922, 21.833], [4.31, 4.508, 14.094], [0.274, 3.37, 17.946], [5.409, 0.526, 19.692], [7.303, 0.449, 23.213], [5.562, 3.27, 19.998], [7.299, 9.695, 21.626], [4.354, 3.57, 17.763], [5.707, 5.852, 19.448], [2.156, 3.23, 19.798], [5.551, 6.856, 23.644], [7.364, 4.727, 19.46], [3.802, 0.448, 23.212], [8.951, 2.238, 18.11], [7.081, 9.71, 19.587], [2.148, 7.17, 18.193], [2.051, 8.287, 22.109], [9.052, 3.04, 22.129], [9.05, 4.414, 23.598], [2.052, 1.599, 23.648], [9.09, 7.32, 18.085], [5.552, 8.286, 22.109], [0.433, 9.758, 19.561], [1.812, 1.883, 18.213], [5.607, 1.907, 18.23], [5.746, 7.045, 17.599], [3.967, 4.645, 19.506], [3.777, 9.864, 19.447], [7.3, 5.706, 23.223], [3.801, 5.706, 23.223], [5.428, 8.544, 19.99], [9.05, 6.855, 23.644], [5.55, 9.66, 23.576], [9.09, 8.752, 19.867], [2.049, 4.414, 23.598], [5.552, 3.038, 22.13], [7.267, 8.375, 18.132], [0.476, 8.768, 17.79], [3.655, 0.972, 17.883], [0.301, 5.705, 23.222], [9.077, 5.905, 19.68], [3.799, 4.446, 21.644], [0.302, 0.449, 23.212], [0.35, 6.18, 17.943], [0.952, 0.843, 16.375], [5.928, 8.598, 15.92], [0.3, 4.447, 21.642], [5.551, 4.414, 23.597], [7.302, 4.448, 21.643], [2.066, 8.428, 19.922], [0.302, 1.924, 21.833], [9.054, 9.659, 23.577], [2.05, 6.855, 23.642], [5.502, 5.854, 16.007], [3.801, 7.17, 21.827], [0.3, 7.169, 21.825], [9.052, 8.285, 22.109], [3.839, 6.033, 17.932], [10.379, 0.956, 18.754], [2.053, 3.038, 22.129], [9.052, 1.598, 23.651], [7.301, 7.169, 21.826], [7.303, 1.924, 21.834], [9.035, 3.339, 19.928], [2.128, 5.76, 19.689], [0.334, 4.73, 19.474], [5.554, 1.598, 23.651], [2.052, 9.661, 23.577], [3.685, 8.624, 17.795], [2.078, 0.472, 19.725], [3.796, 9.694, 21.624], [9.026, 2.388, 16.131], [0.509, 6.469, 15.145], [5.126, 7.109, 14.064], [2.271, 3.236, 16.234], [3.672, 4.74, 16.139], [0.384, 2.841, 15.46], [10.259, 9.722, 15.783], [7.179, 3.371, 17.906], [7.607, 5.966, 17.611], [8.207, 8.782, 12.349], [7.573, 0.909, 18.674], [7.784, 4.422, 15.648], [1.214, 8.708, 14.71], [9.53, 7.64, 16.002], [10.163, 4.708, 15.428], [0.914, 6.181, 13.294], [8.337, 10.051, 16.273], [9.656, 10.112, 13.802], [5.887, 0.653, 16.535], [3.82, 10.017, 15.969]]}, "structure_after_r2SCAN": {"cell_angstrom": [10.5, 10.5, 29.0], "elements": "Si O O O O Si O Si O O O O O O O O Si O O O O Si Si O Si Si Si Si O O O O O O O O O Si O O O Si Si O O O Si O Si Si Si Si O O Si O O O O O O O Si Si O O Si Si O Si O O O O O O O Hf O O O O O O Hf Hf Hf Hf Hf Hf Hf O O Hf Hf Hf Hf Hf Hf Hf Hf Hf Hf O O O O O Hf O O O Hf O O Hf O O O O O O O O O O O O O Hf O O Hf O O O O O Hf O O O O O O Zr Ca O Zr Zr Zr O O Ca O Ca O O O O O O O Ca", "tags": "00000110011001011111111110001000100000011011111001110100100101001111111022111212111212111222212111111221221221112122111222122212221122221112211211111111111111111111", "positions_angstrom": [[9.438, 1.567, 7.485], [3.667, 6.087, 7.644], [10.252, 8.343, 5.864], [7.912, 2.169, 7.638], [0.241, 3.894, 8.766], [0.56, 6.884, 11.749], [5.83, 2.095, 13.913], [0.986, 3.529, 7.392], [6.335, 0.138, 7.399], [7.217, 5.402, 11.014], [3.779, 8.584, 13.844], [3.45, 8.221, 9.168], [4.907, 9.695, 5.507], [1.568, 1.842, 10.962], [9.073, 8.654, 8.364], [3.282, 2.209, 13.053], [6.973, 9.703, 15.617], [6.418, 0.725, 11.681], [0.972, 5.818, 10.564], [6.892, 10.106, 13.99], [1.802, 7.984, 11.95], [6.507, 6.816, 10.776], [6.871, 1.048, 13.206], [9.333, 6.511, 12.311], [10.277, 5.006, 9.833], [6.342, 1.71, 7.754], [2.511, 9.424, 8.577], [1.383, 8.343, 6.068], [2.23, -0.11, 12.74], [2.467, 2.821, 7.515], [5.47, 8.047, 7.448], [5.261, 2.635, 6.938], [7.909, 4.52, 13.384], [9.355, 0.16, 6.704], [1.267, 4.969, 6.718], [10.402, 2.577, 6.629], [9.43, 6.233, 9.104], [3.481, 10.419, 5.919], [10.253, 1.352, 8.879], [1.614, 10.179, 9.676], [5.372, 6.57, 9.655], [2.72, 5.62, 6.398], [4.692, 3.022, 13.115], [9.442, 4.238, 11.008], [5.914, 1.845, 9.312], [6.193, 7.503, 12.186], [2.722, 1.188, 11.911], [7.583, 8.795, 6.119], [6.082, 9.27, 6.584], [5.389, 1.639, 10.79], [2.331, 8.818, 13.203], [9.146, 7.708, 9.618], [2.229, 6.995, 5.634], [9.962, 0.461, 11.317], [9.071, 9.065, 6.775], [2.196, 9.582, 5.349], [0.423, 1.889, 13.492], [1.453, 8.596, 7.674], [3.56, 4.339, 5.731], [7.638, 7.889, 10.222], [3.37, 10.364, 7.56], [10.17, 8.126, 10.792], [4.518, 7.212, 8.456], [3.714, 2.834, 6.418], [8.372, 1.59, 13.116], [2.548, 6.049, 15.861], [9.829, 0.885, 12.897], [8.47, 5.094, 12.033], [3.965, 0.872, 10.892], [0.567, 0.827, 10.162], [5.231, 3.074, 11.578], [3.457, 1.497, 5.488], [0.553, 9.309, 21.377], [4.057, 1.536, 21.585], [4.416, 4.36, 13.955], [0.496, 3.027, 17.701], [5.65, 0.159, 19.479], [7.556, 0.063, 22.966], [5.813, 2.908, 19.779], [7.552, 9.309, 21.379], [4.622, 3.265, 17.566], [5.956, 5.491, 19.248], [2.376, 2.88, 19.578], [5.804, 6.47, 23.397], [7.614, 4.375, 19.233], [4.055, 0.062, 22.964], [9.171, 1.88, 17.888], [7.318, 9.364, 19.351], [2.374, 6.852, 17.97], [2.304, 7.9, 21.862], [9.305, 2.654, 21.881], [9.303, 4.028, 23.351], [2.306, 1.213, 23.401], [9.317, 6.973, 17.874], [5.805, 7.9, 21.861], [0.673, 9.403, 19.321], [2.042, 1.537, 17.99], [5.839, 1.582, 18.039], [5.98, 6.742, 17.422], [4.213, 4.315, 19.288], [4.01, 9.527, 19.216], [7.554, 5.32, 22.976], [4.054, 5.32, 22.975], [5.672, 8.17, 19.72], [9.304, 6.469, 23.397], [5.803, 9.274, 23.328], [9.338, 8.381, 19.627], [2.302, 4.028, 23.35], [5.806, 2.652, 21.882], [7.52, 8.058, 17.884], [0.771, 8.437, 17.561], [3.893, 0.67, 17.701], [0.554, 5.319, 22.974], [9.327, 5.542, 19.471], [4.052, 4.06, 21.396], [0.555, 0.063, 22.965], [0.581, 5.841, 17.709], [1.242, 0.554, 16.162], [6.125, 8.299, 15.714], [0.553, 4.061, 21.395], [5.804, 4.028, 23.35], [7.555, 4.062, 21.395], [2.314, 8.077, 19.704], [0.555, 1.538, 21.586], [9.307, 9.272, 23.33], [2.303, 6.469, 23.395], [5.733, 5.554, 15.853], [4.055, 6.784, 21.58], [0.553, 6.783, 21.578], [9.305, 7.899, 21.862], [4.077, 5.736, 17.755], [10.594, 0.579, 18.494], [2.306, 2.652, 21.881], [9.305, 1.212, 23.403], [7.554, 6.783, 21.579], [7.556, 1.538, 21.587], [9.281, 2.971, 19.694], [2.356, 5.407, 19.456], [0.579, 4.379, 19.235], [5.807, 1.212, 23.404], [2.306, 9.275, 23.33], [3.904, 8.32, 17.56], [2.299, 0.12, 19.492], [4.05, 9.308, 21.377], [9.276, 2.062, 15.922], [0.703, 6.238, 14.983], [5.164, 6.84, 13.95], [2.522, 2.96, 16.092], [3.89, 4.471, 15.987], [0.617, 2.631, 15.321], [10.45, 9.492, 15.622], [7.42, 3.037, 17.675], [7.843, 5.633, 17.423], [8.265, 8.622, 12.377], [7.794, 0.58, 18.482], [7.962, 4.131, 15.478], [1.352, 8.474, 14.529], [9.715, 7.39, 15.834], [10.354, 4.467, 15.23], [1.064, 6.035, 13.133], [8.511, 9.775, 16.085], [9.796, 9.962, 13.693], [6.083, 0.348, 16.362], [3.971, 9.79, 15.771]]}, "run_times": ["melt and quench of 2 cells with the learned potential PET-MAD, 64 runs (164 atoms): 1,963 to 5,732 s each on 4 vCPUs (AMD EPYC, Intel Xeon).", "r²SCAN relaxation, 127 runs (164 atoms): 104 to 916 s each on 16 vCPUs (AMD EPYC, Intel Xeon).", "HSE06 single point, 4 runs (164 atoms): 477 to 692 s each on 16 vCPUs (AMD EPYC, Intel Xeon)."]}